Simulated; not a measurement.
{"series": "A molecule breaks one of a surface atom's bonds (the etchant: NF₃; the proton's relay: none; the atom's end groups: F₂; the atom's bonds to the solid: 2; the earlier steps: 1 × HF; the kind of bond: one to the solid)", "what_changes": "the surface and its site", "about": "These values are gathered from the members' own records, and the series may have further members that aren't given here. A pair of members is compared in the methods that have both. The methods disagree on it if two put it in opposite orders, each by more than any stated margin, and it's otherwise too close to tell if one is within that margin. Signs are counted likewise. A percentage is null where the mean size is within the margin. Agreement between methods doesn't show that they're right.", "quantities": [{"quantity": "the adsorption energy, in eV", "methods_and_checks": [{"for": ["amorphous Si₃N₄ with 4.3 F and 4.3 NH per nm²; site 1; (*N)₂SiF₂; bond to *N (a back bond)"], "about": "Plane-wave PAW DFT on slabs in VASP 6.6.1, with no zero-point terms. A learned potential proposed the structures, r²SCAN+rVV10 converged them, and any other method is a single point on those. Where 17 saddles from the same search were set against experiments, mostly for small molecules on silicon and metals, r²SCAN+rVV10's energy from the gas was off by 0.38 eV on average (70% of their mean size), and too low in 16. Against seven measured activation energies of eliminations from silanes, halodisilanes and germanes in the gas, r²SCAN+rVV10 with zero-point terms was off by 0.18 eV on average (8%), and missed our mark on the changes between like reactions (0.28 eV off, or about 100% of their mean size). On those molecules ωB97M-V (7%) and CCSD(T) (5%) met our marks. The highest step of one atom's removal didn't predict the measured activation energies of eight whole etches of Si and SiO₂, and missed our mark. Three of those, all by halogens or their atoms, had a stage for which no path to a stable product was found, and the other five were off by 0.8 eV on average (about 80%). These checks, and any counts of repeated searches, are from calculations in our DFT code, another code. The quickest 26 of 28 steps that were searched afresh in both codes had the same sort of outcome, though in one a search found only a part of the path. Their r²SCAN+rVV10 barriers and other energies differed by a mean 0.018 eV (under 2%), and by at most 0.05 eV but for two reaction energies (0.13 and 0.28 eV), whose searches probably found different products. The other 2 weren't compared. RPBE has no dispersion term, so can put a state that dispersion binds, as it does a large adsorbed molecule, far too high. The methods' agreement is therefore also counted without it."}, {"for": ["α-cristobalite SiO₂(101) with 4.9 F per nm²; site 1; (*O)₂SiF₂; bond to *O (a back bond)"], "about": "Plane-wave PAW DFT on slabs in VASP 6.6.1, with no zero-point terms. A learned potential proposed the structures, r²SCAN+rVV10 converged them, and any other method is a single point on those. Where 17 saddles from the same search were set against experiments, mostly for small molecules on silicon and metals, r²SCAN+rVV10's energy from the gas was off by 0.38 eV on average (70% of their mean size), and too low in 16. Against seven measured activation energies of eliminations from silanes, halodisilanes and germanes in the gas, r²SCAN+rVV10 with zero-point terms was off by 0.18 eV on average (8%), and missed our mark on the changes between like reactions (0.28 eV off, or about 100% of their mean size). On those molecules ωB97M-V (7%) and CCSD(T) (5%) met our marks. The highest step of one atom's removal didn't predict the measured activation energies of eight whole etches of Si and SiO₂, and missed our mark. Three of those, all by halogens or their atoms, had a stage for which no path to a stable product was found, and the other five were off by 0.8 eV on average (about 80%). These checks, and any counts of repeated searches, are from calculations in our DFT code, another code. The quickest 26 of 28 steps that were searched afresh in both codes had the same sort of outcome, though in one a search found only a part of the path. Their r²SCAN+rVV10 barriers and other energies differed by a mean 0.018 eV (under 2%), and by at most 0.05 eV but for two reaction energies (0.13 and 0.28 eV), whose searches probably found different products. The other 2 weren't compared. RPBE has no dispersion term, so can put a state that dispersion binds, as it does a large adsorbed molecule, far too high. The methods' agreement is therefore also counted without it. A value “on a cluster” is a hybrid's on the slab, corrected to the named method on a cluster that is cut from it, and so isn't independent of that hybrid's."}], "members": [{"member": "amorphous Si₃N₄ with 4.3 F and 4.3 NH per nm²; site 1; (*N)₂SiF₂; bond to *N (a back bond)", "note": "Its own record lists a doubt. One of its states has no gap, and so no true spin state.", "r²SCAN+rVV10": -0.23, "HSE06-D3(BJ)": -0.17, "rev-vdW-DF2": -0.18, "RPBE": 0.12}, {"member": "α-cristobalite SiO₂(101) with 4.9 F per nm²; site 1; (*O)₂SiF₂; bond to *O (a back bond)", "note": "Its own record lists a doubt.", "r²SCAN+rVV10": -0.24, "CCSD(T) on a cluster": -0.14, "HSE06-D3(BJ)": -0.14, "rev-vdW-DF2": -0.17, "RPBE": 0.2, "ωB97M-V on a cluster": -0.15}], "agreement": {"margin": 0.03, "all methods but RPBE and CCSD(T) on a cluster and ωB97M-V on a cluster": {"on_each_member's_sign": {"agree": 2, "disagree": 0}, "on_each_pair's_order": {"agree": 0, "disagree": 0, "too_close_to_tell": 1}}, "all methods": {"on_each_member's_sign": {"agree": 0, "disagree": 2}, "on_each_pair's_order": {"agree": 0, "disagree": 0, "too_close_to_tell": 1}}, "HSE06-D3(BJ) against r²SCAN+rVV10": {"on_each_member's_sign": {"agree": 2, "disagree": 0}, "on_each_pair's_order": {"agree": 0, "disagree": 0, "too_close_to_tell": 1}, "mean_difference": 0.08, "mean_absolute_difference_as_percent_of_the_mean_size": 34.0, "mean_absolute_difference_in_changes_between_members_as_percent_of_their_mean_size": null}, "rev-vdW-DF2 against r²SCAN+rVV10": {"on_each_member's_sign": {"agree": 2, "disagree": 0}, "on_each_pair's_order": {"agree": 0, "disagree": 0, "too_close_to_tell": 1}, "mean_difference": 0.06, "mean_absolute_difference_as_percent_of_the_mean_size": 25.5, "mean_absolute_difference_in_changes_between_members_as_percent_of_their_mean_size": null}, "RPBE against r²SCAN+rVV10": {"on_each_member's_sign": {"agree": 0, "disagree": 2}, "on_each_pair's_order": {"agree": 0, "disagree": 0, "too_close_to_tell": 1}, "mean_difference": 0.395, "mean_absolute_difference_as_percent_of_the_mean_size": 168.1, "mean_absolute_difference_in_changes_between_members_as_percent_of_their_mean_size": null}}}, {"quantity": "the reaction energy, in eV", "methods_and_checks": [{"for": ["amorphous Si₃N₄ with 4.3 F and 4.3 NH per nm²; site 1; (*N)₂SiF₂; bond to *N (a back bond)"], "about": "Plane-wave PAW DFT on slabs in VASP 6.6.1, with no zero-point terms. A learned potential proposed the structures, r²SCAN+rVV10 converged them, and any other method is a single point on those. Where 17 saddles from the same search were set against experiments, mostly for small molecules on silicon and metals, r²SCAN+rVV10's energy from the gas was off by 0.38 eV on average (70% of their mean size), and too low in 16. Against seven measured activation energies of eliminations from silanes, halodisilanes and germanes in the gas, r²SCAN+rVV10 with zero-point terms was off by 0.18 eV on average (8%), and missed our mark on the changes between like reactions (0.28 eV off, or about 100% of their mean size). On those molecules ωB97M-V (7%) and CCSD(T) (5%) met our marks. The highest step of one atom's removal didn't predict the measured activation energies of eight whole etches of Si and SiO₂, and missed our mark. Three of those, all by halogens or their atoms, had a stage for which no path to a stable product was found, and the other five were off by 0.8 eV on average (about 80%). These checks, and any counts of repeated searches, are from calculations in our DFT code, another code. The quickest 26 of 28 steps that were searched afresh in both codes had the same sort of outcome, though in one a search found only a part of the path. Their r²SCAN+rVV10 barriers and other energies differed by a mean 0.018 eV (under 2%), and by at most 0.05 eV but for two reaction energies (0.13 and 0.28 eV), whose searches probably found different products. The other 2 weren't compared. RPBE has no dispersion term, so can put a state that dispersion binds, as it does a large adsorbed molecule, far too high. The methods' agreement is therefore also counted without it."}, {"for": ["α-cristobalite SiO₂(101) with 4.9 F per nm²; site 1; (*O)₂SiF₂; bond to *O (a back bond)"], "about": "Plane-wave PAW DFT on slabs in VASP 6.6.1, with no zero-point terms. A learned potential proposed the structures, r²SCAN+rVV10 converged them, and any other method is a single point on those. Where 17 saddles from the same search were set against experiments, mostly for small molecules on silicon and metals, r²SCAN+rVV10's energy from the gas was off by 0.38 eV on average (70% of their mean size), and too low in 16. Against seven measured activation energies of eliminations from silanes, halodisilanes and germanes in the gas, r²SCAN+rVV10 with zero-point terms was off by 0.18 eV on average (8%), and missed our mark on the changes between like reactions (0.28 eV off, or about 100% of their mean size). On those molecules ωB97M-V (7%) and CCSD(T) (5%) met our marks. The highest step of one atom's removal didn't predict the measured activation energies of eight whole etches of Si and SiO₂, and missed our mark. Three of those, all by halogens or their atoms, had a stage for which no path to a stable product was found, and the other five were off by 0.8 eV on average (about 80%). These checks, and any counts of repeated searches, are from calculations in our DFT code, another code. The quickest 26 of 28 steps that were searched afresh in both codes had the same sort of outcome, though in one a search found only a part of the path. Their r²SCAN+rVV10 barriers and other energies differed by a mean 0.018 eV (under 2%), and by at most 0.05 eV but for two reaction energies (0.13 and 0.28 eV), whose searches probably found different products. The other 2 weren't compared. RPBE has no dispersion term, so can put a state that dispersion binds, as it does a large adsorbed molecule, far too high. The methods' agreement is therefore also counted without it. A value “on a cluster” is a hybrid's on the slab, corrected to the named method on a cluster that is cut from it, and so isn't independent of that hybrid's."}], "members": [{"member": "amorphous Si₃N₄ with 4.3 F and 4.3 NH per nm²; site 1; (*N)₂SiF₂; bond to *N (a back bond)", "note": "Its own record lists a doubt. One of its states has no gap, and so no true spin state. It's to the lowest product found, which is at another bond or site than the path. The path's own is -1.21 eV in r²SCAN+rVV10.", "r²SCAN+rVV10": -2.17, "HSE06-D3(BJ)": -1.9, "rev-vdW-DF2": -1.99, "RPBE": -1.41}, {"member": "α-cristobalite SiO₂(101) with 4.9 F per nm²; site 1; (*O)₂SiF₂; bond to *O (a back bond)", "note": "Its own record lists a doubt. It's to the lowest product found, which is at another bond or site than the path. The path's own is +0.13 eV in r²SCAN+rVV10.", "r²SCAN+rVV10": -0.66, "HSE06-D3(BJ)": -0.41, "rev-vdW-DF2": -0.52, "RPBE": 0.19}], "agreement": {"margin": 0.03, "all methods but RPBE": {"on_each_member's_sign": {"agree": 2, "disagree": 0}, "on_each_pair's_order": {"agree": 1, "disagree": 0}}, "all methods": {"on_each_member's_sign": {"agree": 1, "disagree": 1}, "on_each_pair's_order": {"agree": 1, "disagree": 0}}, "HSE06-D3(BJ) against r²SCAN+rVV10": {"on_each_member's_sign": {"agree": 2, "disagree": 0}, "on_each_pair's_order": {"agree": 1, "disagree": 0}, "mean_difference": 0.26, "mean_absolute_difference_as_percent_of_the_mean_size": 18.4, "mean_absolute_difference_in_changes_between_members_as_percent_of_their_mean_size": 1.3}, "rev-vdW-DF2 against r²SCAN+rVV10": {"on_each_member's_sign": {"agree": 2, "disagree": 0}, "on_each_pair's_order": {"agree": 1, "disagree": 0}, "mean_difference": 0.16, "mean_absolute_difference_as_percent_of_the_mean_size": 11.3, "mean_absolute_difference_in_changes_between_members_as_percent_of_their_mean_size": 2.6}, "RPBE against r²SCAN+rVV10": {"on_each_member's_sign": {"agree": 1, "disagree": 1}, "on_each_pair's_order": {"agree": 1, "disagree": 0}, "mean_difference": 0.805, "mean_absolute_difference_as_percent_of_the_mean_size": 56.9, "mean_absolute_difference_in_changes_between_members_as_percent_of_their_mean_size": 6.0}}}]}